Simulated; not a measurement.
{"formula": "RbFe(SeO4)2", "space_group": "P321", "property": "electronic permittivity and Born charges", "method": {"name": "HSE06 perturbation theory, with the ions held, on the structure from r²SCAN+U (U = 2.5 eV on Fe), in its magnetic order", "program": "dft", "known_error": "In our tests of HSE06 on 15 magnetic insulators, beside four in which it gave no value or didn't finish, the electronic permittivity was typically 6% from the measured one, and no crystal's mean error was much over 10%, except in two compounds of Eu, whose values were 20 and 51% too high."}, "notes": ["The indices and the reflectance, at normal incidence, hold well below the gap and above the vibrations, and the polarisability is by Clausius and Mossotti's relation. A single permittivity is a mean over directions, and the single index and the reflectance follow from the mean electronic permittivity. The principal indices are listed lowest first, and the birefringence is their spread.", "Tensors have x along a and y in the plane of a and b, and a Born tensor is that of the atom at its site's listed position, with a row for each direction of the field. An element's sites are numbered in the structure's order.", "The remaining notes are on the crystal's structure and ground state.", "A real form can lie above another if it is made at high pressure or temperature. DFT can also misrank two forms, as r²SCAN puts rutile above anatase, and hcp Co above bcc.", "In our tests on oxides, the gap in r²SCAN with a U missed measured ones by 0.5 eV on average, and was about as often too wide as too narrow.", "r²SCAN+U can choose the wrong magnetic order, or give one to a crystal that really has none."], "caution": "Some of these results are doubtful; see the notes after them.", "structure": {"cell": {"a": 5.11, "c": 8.518}, "sites": [["Rb", "1a", 0, 0, 0], ["Fe", "1b", 0, 0, 0.5], ["Se", "2d", "1/3", "2/3", 0.2847], ["O", "2d", "1/3", "2/3", 0.095], ["O", "6g", 0.0699, 0.7384, 0.3478]], "relaxed_in": "r²SCAN+U (U = 2.5 eV on Fe)", "starting_structure": "a calculated one from the Materials Project"}, "values": {"electronic_permittivity": 2.91, "refractive_index": 1.71, "principal_refractive_indices": [1.671, 1.724, 1.724], "birefringence": 0.052, "reflectance_below_the_gap": 0.068, "electronic_polarisability_Å3_per_formula_unit": 17.9, "electronic_permittivity_tensor": [[2.97, 0, 0], [0, 2.97, 0], [0, 0, 2.79]], "born_charges_e": [{"site": "Rb", "mean": 1.29, "tensor": [[1.21, 0, 0], [0, 1.21, 0], [0, 0, 1.43]]}, {"site": "Fe", "mean": 4.09, "tensor": [[4.29, 0, 0], [0, 4.29, 0], [0, 0, 3.69]]}, {"site": "Se", "mean": 3.91, "tensor": [[4.19, 0.54, 0], [-0.54, 4.19, 0], [0, 0, 3.35]]}, {"site": "O1", "mean": -1.33, "tensor": [[-1.1, -0.05, 0], [0.05, -1.1, 0], [0, 0, -1.79]]}, {"site": "O2", "mean": -1.76, "tensor": [[-2.46, 0.75, 0.97], [0.75, -1.43, -0.4], [0.68, -0.36, -1.37]]}]}, "ground_state": {"method": "r²SCAN+U", "program": "dft", "energy_above_hull_meV_per_atom": 48, "magnetic_order": "ferromagnetic", "kind_of_order_is_decided_in_this_method": false}, "notes_on_the_results": {"notes": ["The structure's stability wasn't tested in HSE06. In r²SCAN+U a vibration at Γ is imaginary, at 64i cm⁻¹.", "The remaining notes are on the crystal's structure and ground state.", "The crystal lies 48 meV per atom above another structure of this formula, one from Alexandria in space group R-3.", "The magnetic order is undecided, since the lowest states are too close to rank with confidence."]}, "run_times": {"this_property": ["HSE06 single point (12 atoms, 36 k-points, spin-polarised): 30 s on 16 vCPUs (Intel Xeon).", "HSE06 DFPT permittivity and Born charges with their ground state (12 atoms, 36 k-points, further k-points of its own for the field's response, spin-polarised): 2.5 min on 32 vCPUs (AMD EPYC).", "Together these used 88 vCPU-minutes."]}}